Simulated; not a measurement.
{"formula": "Cs2CuPdO4", "space_group": "Amm2", "property": "orbital make-up of the electronic states", "method": {"name": "r²SCAN+U (U = 3 eV on Cu), with Löwdin's projections of the states", "program": "our DFT code", "known_error": "In our tests on eleven compounds of Cr to Ni, VASP's U, which acts on other orbitals than our DFT code's, gave the d states 1 to 9 points more of the valence edge, in one made the lowest empty state another band's, and moved the d states' centre up by up to 0.4 eV and the anion's p down by up to 0.6 in the five where those were compared, while another choice of orbitals often changes a share by 10 to 60% of itself."}, "notes": ["Our DFT code projects the states on free atoms' orbitals, made orthogonal by Löwdin's method, and our own script averages over energy, so counts and shares are approximate.", "A shell's centre is the mean energy of the middle 80% of its filled states, over all its element's atoms, and its marks are the means around their 10% and 90% points. Its count includes its share of the bonds, so a formally empty shell has one too.", "What a shell has below the lowest energy that is counted, as in the 2s bands of N, O and F, is left out, so its count can be short.", "Energies are from the Fermi level, and states are counted down to −12 eV, or −17 for Cs 5p. A shell may have gaps between its marks, so its centre is a mean and needn't be a level. Weight in a distant band can pull a mark far out, and the centre too.", "The U lowers the filled states of the shell that it acts on and raises the empty ones, so these figures depend on its size.", "Densities of states are of both spins, and are converged to about 5%, except beside narrow peaks and in dips. Those at the Fermi level are averaged over about 0.1 eV, so beside a steep edge they take in its tail.", "The empty d shell of Cs isn't projected on, though those of Ca, Sr and Ba are. So the other atoms' figures take in part of that weight, and can read up to about a fifth higher than they would beside one of those three.", "The rest of the states lies in shells that aren't named, such as most elements' outer s, or in no orbital, as between the atoms. Most metals' empty p shells aren't projected on, so their neighbours' counts and shares take in part of that weight.", "These states are calculated without spin–orbit coupling, which would split Cs 5p.", "The remaining notes are on the crystal's structure and ground state.", "r²SCAN+U can choose the wrong magnetic order, or give one to a crystal that really has none."], "caution": "The crystal's structure or ground state is in some doubt; see the notes after the results.", "structure": {"cell": {"a": 5.704, "b": 5.267, "c": 12.265}, "sites": [["Cs", "2a", 0, 0, 0], ["Cs", "2b", 0.5, 0, 0.3729], ["Cu", "2a", 0, 0, 0.685], ["Pd", "2b", 0.5, 0, 0.681], ["O", "4c", 0.2293, 0, 0.5812], ["O", "4c", 0.2364, 0, 0.7851]], "relaxed_in": "r²SCAN+U (U = 3 eV on Cu)", "starting_structure": "a calculated one from the Open Quantum Materials Database"}, "values": {"filled_shells": {"Cs 5p": {"electrons_per_atom": 5.9, "centre_eV": -7.88, "lower_mark_eV": -8.2, "upper_mark_eV": -7.0}, "Cu 3d": {"electrons_per_atom": 9.0, "centre_eV": -4.93, "lower_mark_eV": -6.2, "upper_mark_eV": -2.8}, "Pd 4d": {"electrons_per_atom": 8.3, "centre_eV": -2.72, "lower_mark_eV": -5.5, "upper_mark_eV": -0.5}, "O 2p": {"electrons_per_atom": 5.0, "centre_eV": -2.9, "lower_mark_eV": -5.8, "upper_mark_eV": -0.9}}, "states_at_the_fermi_level_per_eV_per_atom": 0.67, "mean_states_per_eV_per_atom_in_ranges_from_the_fermi_level": {"−1.5 to 0 eV": 0.66, "−0.3 to 0 eV": 0.4, "0 to 0.3 eV": 0.37, "0 to 1.5 eV": 0.25}, "shares_at_the_fermi_level_percent": {"O 2p": 57, "Pd 4d": 37, "Cu 3d": 2, "the rest": 4}, "states_at_the_fermi_level_per_eV_per_atom_of_its_element": {"Cu 3d": 0.12, "Pd 4d": 2.0, "O 2p": 0.76}}, "ground_state": {"method": "r²SCAN+U", "program": "our DFT code", "energy_above_hull_meV_per_atom": 61, "magnetic_order": "ferromagnetic", "kind_of_order_is_decided_in_this_method": false}, "notes_on_the_results": {"notes": ["Within 1.5 eV of the Fermi level the density of states, per eV and atom and averaged over about 0.1 eV, is highest (1.28) at the lower end of that range. Within 1.5 eV of the Fermi level it is lowest (0.000) at the upper end of that range.", "The remaining notes are on the crystal's structure and ground state.", "The magnetic order is undecided, since the lowest states are too close to rank with confidence.", "The crystal comes out as a metal with its U, which suits insulators: a U favours moments, and an order of charges or orbitals that would open a gap can be missed."]}, "run_times": {"this_property": ["Our DFT code, r²SCAN+U single point with density of states (8 atoms, 384 k-points, 2,352-point k-mesh for the density of states, spin-polarised): 2.6 min on 16 vCPUs (Intel Xeon)."]}}